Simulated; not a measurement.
{"formula": "SrIr2B2", "space_group": "Fddd", "property": "surface energy and work function", "of": {"face": "(0 0 1)", "termination": "Ir, with SrB2 at 1.27 Å beneath it as cut"}, "method": {"name": "r²SCAN on a slab", "program": "dft", "known_error": "In our r²SCAN tests, work functions were 0.2 eV too low on average and up to 0.7 (37 faces of 16 crystals), and five elements' mean surface energies within 21% of measurement; compounds' are untested."}, "notes": ["The surface stress is rough: in our test on one face of a metal, it went from 0.8 to 1.9 N/m with the mesh and the thickness.", "The cut parts a slightly buckled plane of atoms, and a face that ends in the whole plane can have very different values.", "The cut breaks 14.0 Ir–B (2.16 Å), 14.0 Ir–Ir (2.80 Å), 14.0 Sr–B (3.16 Å) and 14.0 Sr–Ir (3.34 Å) bonds per nm², for the two new faces together.", "The slab is bare and stoichiometric. A learned potential (PET-OMat) chose its cut and starting positions, from which r²SCAN relaxed it. A reconstruction may have been missed, and no other thickness was tried.", "The values leave out spin–orbit coupling."], "structure": {"origin_choice": 2, "cell": {"a": 6.064, "b": 9.42, "c": 10.707}, "sites": [["Sr", "8a", 0.125, 0.125, 0.125], ["Ir", "16g", 0.125, 0.125, 0.4941], ["B", "16f", 0.125, 0.4512, 0.125]], "relaxed_in": "r²SCAN", "starting_structure": "a measured one from the Crystallography Open Database", "slab": {"atoms": 30, "thickness_A": 16.1, "surface_cell": {"a": 5.6, "b": 5.6, "gamma": 114.5}}}, "values": {"surface_energy_J_per_m2": 1.95, "work_function_eV": 3.33, "tensile_surface_stress_averaged_over_directions_N_per_m": 0.7, "outer_atoms_move_out_from_slab_middle_A": {"Ir": -0.26}}, "ground_state": {"method": "r²SCAN", "program": "dft", "energy_above_hull_meV_per_atom": 0, "magnetic_order": "none"}, "run_times": {"this_property": ["The learned potential PET-OMat, first guess at the structure, which DFT may not use (10 atoms): 9 s on 4 vCPUs (AMD EPYC).", "The learned potential PET-OMat, screening and relaxations of candidate slabs, 3 runs (at most 112 atoms): from 39 s (1 face) to 3.3 min (13 faces) on 16 vCPUs (AMD EPYC), summing to 5.0 min.", "r²SCAN relaxation in a fixed cell, 3 runs (30 atoms, cell with vacuum, 5 steps): from 37 s (36 k-points) to 45 s (49 k-points) on 16 vCPUs (AMD EPYC), summing to 2.0 min.", "r²SCAN single point, 6 runs: from 23 s (10 atoms, 1,134 k-points) to 60 s (30 atoms, 81 k-points, cell with vacuum) on 16 vCPUs (AMD EPYC), summing to 4.2 min.", "Together these used 3.0 vCPU-hours.", "These runs were for 3 cuts of its faces together."]}}